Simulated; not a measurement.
{"formula": "LuYO2(O2)", "space_group": "Cm", "property": "surface energy and band edges", "of": {"face": "(1 1 -1)", "terminations": ["O, with O at 0.45 Å and Lu at 0.72 Å beneath it as cut", "O, with O at 0.40 Å and Y at 0.70 Å beneath it as cut"]}, "method": {"name": "r²SCAN on a slab", "program": "dft"}, "notes": ["The cut breaks 7.7 Lu–O (2.24 to 2.36 Å) and 7.7 Y–O (2.26 to 2.40 Å) bonds per nm², for the two new faces together.", "The slab's two sides differ, so its energy and stress are their means, and any pair of numbers is in the order of the terminations.", "The slab is bare and stoichiometric. A learned potential (PET-OMat) chose its cut.", "The remaining notes are on the crystal's structure and ground state.", "The gap in r²SCAN is typically 20 to 30% too narrow, by our tests."], "caution": "Some of these results are doubtful; see the notes after them.", "values": {"mean_surface_energy_J_per_m2": null, "ionisation_energy_eV": null, "electron_affinity_eV": null}, "structure": {"cell": {"a": 6.77, "b": 3.65, "c": 6.103, "beta": 96.04}, "sites": [["Lu", "2a", 0, 0, 0], ["Y", "2a", 0.3635, 0, 0.457], ["O", "2a", 0.0346, 0, 0.3693], ["O", "2a", 0.327, 0, 0.0773], ["O", "2a", 0.5872, 0, 0.7842], ["O", "2a", 0.7745, 0, 0.6817]], "relaxed_in": "r²SCAN", "starting_structure": "a calculated one from the Alexandria database", "slab": {"atoms": 42, "thickness_A": 20.3, "surface_cell": {"a": 3.85, "b": 6.91, "gamma": 77.0}}}, "ground_state": {"method": "r²SCAN", "program": "dft", "energy_above_hull_meV_per_atom": 17, "magnetic_order": "none"}, "notes_on_the_results": {"notes": ["As cut, the slab has an electric field inside, from a polar cut or from charge that passes between its sides, and it wasn't relaxed. Another termination of this face needn't have one. Such a field tilts a slab's levels, and makes its energy depend on its thickness. So its figures are unreliable, and none is given as a value."], "on_the_method": {"known_error": "None applies, since it gives no value."}}, "run_times": {"this_property": ["The learned potential PET-OMat, first guess at the structure, which DFT may not use (6 atoms): 8 s on 4 vCPUs (AMD EPYC).", "The learned potential PET-OMat, screening and relaxations of candidate slabs, 5 runs (at most 128 atoms): from 51 s (1 face) to 4.9 min (14 faces) on 16 vCPUs (AMD EPYC), summing to 10 min.", "r²SCAN single point, 8 runs (cell with vacuum): from 21 s (42 atoms, 18 k-points) to 5.8 min (84 atoms, 72 k-points) on 16 vCPUs (AMD EPYC), summing to 11 min.", "r²SCAN single point, 5 runs: from 11 s (6 atoms, 192 k-points) to 51 s (30 atoms, 24 k-points, cell with vacuum) on 4 vCPUs (AMD EPYC), summing to 2.1 min.", "r²SCAN single point, 5 runs (6 atoms): from 6 s (162 k-points) to 2.1 min (2,700 k-points) on 4 vCPUs, summing to 2.7 min.", "r²SCAN single point (36 atoms, 12 k-points, cell with vacuum): 23 s on 16 vCPUs (AMD EPYC).", "r²SCAN single point, 2 runs: 5 s (30 atoms, 135 k-points, cell with vacuum) and 5 s (12 atoms, 1,440 k-points) on one H100 GPU.", "r²SCAN relaxation in a fixed cell, 3 runs (cell with vacuum): from 53 s (36 atoms, 9 k-points, 6 steps) to 3.6 min (30 atoms, 60 k-points, 5 steps) on 4 vCPUs (Intel Xeon), summing to 6.3 min.", "r²SCAN relaxation in a fixed cell, 2 runs (cell with vacuum): 32 s (54 atoms, 9 k-points, 6 steps) and 73 s (42 atoms, 60 k-points, 7 steps) on 16 vCPUs (AMD EPYC).", "r²SCAN single point with band energies (54 atoms, 12 k-points, bands at 20 k-points, cell with vacuum): 50 s on 16 vCPUs (AMD EPYC).", "r²SCAN single point with band energies, 2 runs (6 atoms, bands at 1 k-point): 6 s (75 k-points) and 7 s (108 k-points) on 4 vCPUs (AMD EPYC).", "HSE06 single point with band energies (6 atoms, 75 k-points, bands at 8 k-points): 11 s on 16 vCPUs (AMD EPYC).", "HSE06 single point, 2 runs (cell with vacuum): 37 s (36 atoms, 4 k-points) and 2.1 min (30 atoms, 24 k-points) on 16 vCPUs (AMD EPYC).", "Together these used 8.0 vCPU-hours and 10 s of an H100.", "These runs were for 6 cuts of its faces together."]}}